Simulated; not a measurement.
{"formula": "MnC6N2H4Br2", "space_group": "P2_1", "property": "infrared spectrum", "method": {"name": "r²SCAN+rVV10, from the harmonic vibrations at Γ and the Born charges, with those charges from Berry phases, and with the electronic permittivity in HSE06", "program": "dft", "known_error": "In our tests of r²SCAN on 200 measured infrared and Raman lines of 41 crystals, half of the frequencies were within 1.6% and nine in ten within 7%, soft ones worst, but no intensity was compared with a measurement; none of those tests was on a magnet."}, "notes": ["In our tests HSE06's electronic permittivity was 5% below the measured one in MnO, and 7 to 25% below PBEsol+U's in four oxides.", "By symmetry, the optical modes are 44A + 43B, seen in both Raman and infrared spectra.", "Only a few kinds of bond are examined in naming a mode's motion, so it may also stretch others.", "The magnetic order has less symmetry than the atoms, and the modes are averaged over its domains, so any splitting that it causes is left out.", "The lines are at their harmonic, transverse frequencies. Stability away from Γ wasn't calculated. Intensities are areas, averaged over directions and for a mole of the formula as it's written. A relative one has the largest as 100. Brackets give the direction of the field that is absorbed. Only the main shares of the kinetic energy are given.", "Harmonic stretches of bonds to H lie several per cent above the real ones.", "The remaining notes are on the crystal's structure and ground state.", "Without a U, the gap in r²SCAN+rVV10 of a compound with moments on an open d shell can be several times too narrow.", "r²SCAN+rVV10 can choose the wrong magnetic order, or give one to a crystal that really has none."], "caution": "Some of these results are doubtful; see the notes after them.", "values": {"infrared_active_lines": 87, "strongest_line_cm-1": 2314, "its_intensity_km_per_mol": 174, "total_intensity_km_per_mol": 1532, "highest_polar_longitudinal_frequency_cm-1": 3199, "lines": [{"frequency_cm-1": 14, "symmetry": "A (∥ b)", "relative_intensity": 0, "raman_active": true, "kinetic_energy": "Br 60%, Mn 22%"}, {"frequency_cm-1": 33, "symmetry": "A (∥ b)", "relative_intensity": 0, "raman_active": true, "kinetic_energy": "Br 67%"}, {"frequency_cm-1": 56, "symmetry": "B (⊥ b)", "relative_intensity": 0, "raman_active": true, "kinetic_energy": "Br 86%"}, {"frequency_cm-1": 59, "symmetry": "A (∥ b)", "relative_intensity": 0, "raman_active": true, "kinetic_energy": "C 55%, Br 33%"}, {"frequency_cm-1": 62, "symmetry": "A (∥ b)", "relative_intensity": 0, "raman_active": true, "kinetic_energy": "Br 57%, C 31%"}, {"frequency_cm-1": 66, "symmetry": "B (⊥ b)", "relative_intensity": 0, "raman_active": true, "kinetic_energy": "Br 65%, C 19%"}, {"frequency_cm-1": 79, "symmetry": "B (⊥ b)", "relative_intensity": 0, "raman_active": true, "kinetic_energy": "C 47%, Br 38%"}, {"frequency_cm-1": 87, "symmetry": "A (∥ b)", "relative_intensity": 5, "raman_active": true, "kinetic_energy": "C 54%, Br 17%, N 17%"}, {"frequency_cm-1": 89, "symmetry": "B (⊥ b)", "relative_intensity": 3, "raman_active": true, "kinetic_energy": "Br 77%"}, {"frequency_cm-1": 92, "symmetry": "B (⊥ b)", "relative_intensity": 8, "raman_active": true, "kinetic_energy": "C 55%, N 23%", "motion": "turns C₆H₄N₂ groups"}, {"frequency_cm-1": 93, "symmetry": "A (∥ b)", "relative_intensity": 0, "raman_active": true, "kinetic_energy": "Br 83%"}, {"frequency_cm-1": 96, "symmetry": "B (⊥ b)", "relative_intensity": 4, "raman_active": true, "kinetic_energy": "C 41%, Br 36%"}, {"frequency_cm-1": 104, "symmetry": "A (∥ b)", "relative_intensity": 0, "raman_active": true, "kinetic_energy": "C 49%, Br 34%"}, {"frequency_cm-1": 110, "symmetry": "A (∥ b)", "relative_intensity": 14, "raman_active": true, "kinetic_energy": "Br 35%, C 30%, Mn 19%"}, {"frequency_cm-1": 126, "symmetry": "B (⊥ b)", "relative_intensity": 2, "raman_active": true, "kinetic_energy": "Br 41%, C 29%, N 23%"}, {"frequency_cm-1": 126, "symmetry": "A (∥ b)", "relative_intensity": 0, "raman_active": true, "kinetic_energy": "Mn 34%, C 30%, N 21%"}, {"frequency_cm-1": 126, "symmetry": "B (⊥ b)", "relative_intensity": 2, "raman_active": true, "kinetic_energy": "C 48%, Br 31%"}, {"frequency_cm-1": 132, "symmetry": "A (∥ b)", "relative_intensity": 3, "raman_active": true, "kinetic_energy": "Br 37%, C 29%, N 24%"}, {"frequency_cm-1": 135, "symmetry": "B (⊥ b)", "relative_intensity": 34, "raman_active": true, "kinetic_energy": "C 28%, N 27%, Mn 23%"}, {"frequency_cm-1": 140, "symmetry": "A (∥ b)", "relative_intensity": 0, "raman_active": true, "kinetic_energy": "Br 66%, Mn 20%"}, {"frequency_cm-1": 141, "symmetry": "B (⊥ b)", "relative_intensity": 83, "raman_active": true, "kinetic_energy": "Mn 43%, Br 29%"}, {"frequency_cm-1": 153, "symmetry": "B (⊥ b)", "relative_intensity": 2, "raman_active": true, "kinetic_energy": "C 38%, Br 34%, N 23%"}, {"frequency_cm-1": 156, "symmetry": "A (∥ b)", "relative_intensity": 0, "raman_active": true, "kinetic_energy": "Br 33%, N 28%, C 24%"}, {"frequency_cm-1": 182, "symmetry": "B (⊥ b)", "relative_intensity": 8, "raman_active": true, "kinetic_energy": "N 35%, C 32%, Mn 21%", "motion": "bends C₆H₄N₂ groups"}, {"frequency_cm-1": 187, "symmetry": "A (∥ b)", "relative_intensity": 2, "raman_active": true, "kinetic_energy": "N 35%, C 29%, Mn 21%", "motion": "bends C₆H₄N₂ groups"}, {"frequency_cm-1": 193, "symmetry": "B (⊥ b)", "relative_intensity": 25, "raman_active": true, "kinetic_energy": "Mn 52%, Br 20%, N 20%"}, {"frequency_cm-1": 195, "symmetry": "A (∥ b)", "relative_intensity": 17, "raman_active": true, "kinetic_energy": "Mn 49%, N 25%"}, {"frequency_cm-1": 210, "symmetry": "B (⊥ b)", "relative_intensity": 5, "raman_active": true, "kinetic_energy": "Mn 55%, C 21%, N 18%"}, {"frequency_cm-1": 211, "symmetry": "A (∥ b)", "relative_intensity": 23, "raman_active": true, "kinetic_energy": "Mn 57%, C 29%"}, {"frequency_cm-1": 227, "symmetry": "A (∥ b)", "relative_intensity": 4, "raman_active": true, "kinetic_energy": "N 47%, C 33%", "motion": "bends C₆H₄N₂ groups"}, {"frequency_cm-1": 235, "symmetry": "B (⊥ b)", "relative_intensity": 19, "raman_active": true, "kinetic_energy": "N 41%, C 28%, Mn 24%", "motion": "bends C₆H₄N₂ groups"}, {"frequency_cm-1": 368, "symmetry": "B (⊥ b)", "relative_intensity": 1, "raman_active": true, "kinetic_energy": "C 69%, H 23%", "motion": "bends C₆H₄N₂ groups"}, {"frequency_cm-1": 368, "symmetry": "A (∥ b)", "relative_intensity": 0, "raman_active": true, "kinetic_energy": "C 69%, H 23%", "motion": "bends C₆H₄N₂ groups"}, {"frequency_cm-1": 413, "symmetry": "B (⊥ b)", "relative_intensity": 7, "raman_active": true, "kinetic_energy": "C 51%, N 31%, H 18%", "motion": "bends C₆H₄N₂ groups"}, {"frequency_cm-1": 414, "symmetry": "A (∥ b)", "relative_intensity": 0, "raman_active": true, "kinetic_energy": "C 51%, N 32%, H 18%", "motion": "bends C₆H₄N₂ groups"}, {"frequency_cm-1": 507, "symmetry": "B (⊥ b)", "relative_intensity": 0, "raman_active": true, "kinetic_energy": "C 61%, N 35%", "motion": "bends C₆H₄N₂ groups"}, {"frequency_cm-1": 509, "symmetry": "A (∥ b)", "relative_intensity": 5, "raman_active": true, "kinetic_energy": "C 60%, N 35%", "motion": "bends C₆H₄N₂ groups"}, {"frequency_cm-1": 570, "symmetry": "A (∥ b)", "relative_intensity": 0, "raman_active": true, "kinetic_energy": "C 80%", "motion": "bends C₆H₄N₂ groups"}, {"frequency_cm-1": 570, "symmetry": "B (⊥ b)", "relative_intensity": 6, "raman_active": true, "kinetic_energy": "C 80%", "motion": "bends C₆H₄N₂ groups"}, {"frequency_cm-1": 574, "symmetry": "A (∥ b)", "relative_intensity": 0, "raman_active": true, "kinetic_energy": "C 86%", "motion": "bends C₆H₄N₂ groups"}, {"frequency_cm-1": 574, "symmetry": "B (⊥ b)", "relative_intensity": 2, "raman_active": true, "kinetic_energy": "C 86%", "motion": "bends C₆H₄N₂ groups"}, {"frequency_cm-1": 658, "symmetry": "A (∥ b)", "relative_intensity": 17, "raman_active": true, "kinetic_energy": "C 66%, N 29%", "motion": "bends C₆H₄N₂ groups"}, {"frequency_cm-1": 659, "symmetry": "B (⊥ b)", "relative_intensity": 5, "raman_active": true, "kinetic_energy": "C 66%, N 28%", "motion": "bends C₆H₄N₂ groups"}, {"frequency_cm-1": 704, "symmetry": "A (∥ b)", "relative_intensity": 0, "raman_active": true, "kinetic_energy": "H 44%, C 40%, N 16%", "motion": "bends C₆H₄N₂ groups"}, {"frequency_cm-1": 704, "symmetry": "B (⊥ b)", "relative_intensity": 54, "raman_active": true, "kinetic_energy": "H 44%, C 40%, N 16%", "motion": "bends C₆H₄N₂ groups"}, {"frequency_cm-1": 809, "symmetry": "A (∥ b)", "relative_intensity": 0, "raman_active": true, "kinetic_energy": "C 61%, N 30%"}, {"frequency_cm-1": 811, "symmetry": "B (⊥ b)", "relative_intensity": 7, "raman_active": true, "kinetic_energy": "C 60%, N 30%"}, {"frequency_cm-1": 824, "symmetry": "A (∥ b)", "relative_intensity": 0, "raman_active": true, "kinetic_energy": "H 57%, C 37%", "motion": "bends C₆H₄N₂ groups"}, {"frequency_cm-1": 824, "symmetry": "B (⊥ b)", "relative_intensity": 24, "raman_active": true, "kinetic_energy": "H 56%, C 38%", "motion": "bends C₆H₄N₂ groups"}, {"frequency_cm-1": 944, "symmetry": "A (∥ b)", "relative_intensity": 0, "raman_active": true, "kinetic_energy": "H 70%, C 29%", "motion": "bends C₆H₄N₂ groups"}, {"frequency_cm-1": 944, "symmetry": "B (⊥ b)", "relative_intensity": 1, "raman_active": true, "kinetic_energy": "H 70%, C 29%", "motion": "bends C₆H₄N₂ groups"}, {"frequency_cm-1": 982, "symmetry": "A (∥ b)", "relative_intensity": 1, "raman_active": true, "kinetic_energy": "H 70%, C 30%", "motion": "bends C₆H₄N₂ groups"}, {"frequency_cm-1": 982, "symmetry": "B (⊥ b)", "relative_intensity": 2, "raman_active": true, "kinetic_energy": "H 70%, C 30%", "motion": "bends C₆H₄N₂ groups"}, {"frequency_cm-1": 1014, "symmetry": "B (⊥ b)", "relative_intensity": 1, "raman_active": true, "kinetic_energy": "H 70%, C 30%", "motion": "bends C₆H₄N₂ groups"}, {"frequency_cm-1": 1014, "symmetry": "A (∥ b)", "relative_intensity": 0, "raman_active": true, "kinetic_energy": "H 70%, C 30%", "motion": "bends C₆H₄N₂ groups"}, {"frequency_cm-1": 1047, "symmetry": "A (∥ b)", "relative_intensity": 10, "raman_active": true, "kinetic_energy": "C 83%", "motion": "bends C₆H₄N₂ groups"}, {"frequency_cm-1": 1047, "symmetry": "B (⊥ b)", "relative_intensity": 0, "raman_active": true, "kinetic_energy": "C 84%", "motion": "bends C₆H₄N₂ groups"}, {"frequency_cm-1": 1066, "symmetry": "A (∥ b)", "relative_intensity": 9, "raman_active": true, "kinetic_energy": "C 43%, H 36%, N 21%"}, {"frequency_cm-1": 1067, "symmetry": "B (⊥ b)", "relative_intensity": 5, "raman_active": true, "kinetic_energy": "C 42%, H 36%, N 22%"}, {"frequency_cm-1": 1144, "symmetry": "A (∥ b)", "relative_intensity": 4, "raman_active": true, "kinetic_energy": "H 66%, C 31%", "motion": "bends C₆H₄N₂ groups"}, {"frequency_cm-1": 1144, "symmetry": "B (⊥ b)", "relative_intensity": 2, "raman_active": true, "kinetic_energy": "H 66%, C 31%", "motion": "bends C₆H₄N₂ groups"}, {"frequency_cm-1": 1214, "symmetry": "B (⊥ b)", "relative_intensity": 29, "raman_active": true, "kinetic_energy": "H 62%, C 32%", "motion": "bends C₆H₄N₂ groups"}, {"frequency_cm-1": 1215, "symmetry": "A (∥ b)", "relative_intensity": 7, "raman_active": true, "kinetic_energy": "H 63%, C 32%", "motion": "bends C₆H₄N₂ groups"}, {"frequency_cm-1": 1241, "symmetry": "A (∥ b)", "relative_intensity": 9, "raman_active": true, "kinetic_energy": "C 60%, H 31%", "motion": "stretches C–C"}, {"frequency_cm-1": 1241, "symmetry": "B (⊥ b)", "relative_intensity": 1, "raman_active": true, "kinetic_energy": "C 59%, H 32%", "motion": "stretches C–C"}, {"frequency_cm-1": 1317, "symmetry": "B (⊥ b)", "relative_intensity": 0, "raman_active": true, "kinetic_energy": "C 67%, N 26%"}, {"frequency_cm-1": 1317, "symmetry": "A (∥ b)", "relative_intensity": 0, "raman_active": true, "kinetic_energy": "C 67%, N 26%"}, {"frequency_cm-1": 1361, "symmetry": "B (⊥ b)", "relative_intensity": 7, "raman_active": true, "kinetic_energy": "H 74%, C 25%", "motion": "bends C₆H₄N₂ groups"}, {"frequency_cm-1": 1361, "symmetry": "A (∥ b)", "relative_intensity": 2, "raman_active": true, "kinetic_energy": "H 74%, C 25%", "motion": "bends C₆H₄N₂ groups"}, {"frequency_cm-1": 1439, "symmetry": "A (∥ b)", "relative_intensity": 1, "raman_active": true, "kinetic_energy": "C 43%, H 36%, N 21%"}, {"frequency_cm-1": 1439, "symmetry": "B (⊥ b)", "relative_intensity": 55, "raman_active": true, "kinetic_energy": "C 43%, H 36%, N 21%"}, {"frequency_cm-1": 1499, "symmetry": "A (∥ b)", "relative_intensity": 32, "raman_active": true, "kinetic_energy": "C 55%, H 41%"}, {"frequency_cm-1": 1500, "symmetry": "B (⊥ b)", "relative_intensity": 0, "raman_active": true, "kinetic_energy": "C 54%, H 41%"}, {"frequency_cm-1": 1591, "symmetry": "B (⊥ b)", "relative_intensity": 7, "raman_active": true, "kinetic_energy": "C 76%, H 17%", "motion": "stretches C–C"}, {"frequency_cm-1": 1591, "symmetry": "A (∥ b)", "relative_intensity": 2, "raman_active": true, "kinetic_energy": "C 76%, H 17%"}, {"frequency_cm-1": 1618, "symmetry": "A (∥ b)", "relative_intensity": 84, "raman_active": true, "kinetic_energy": "C 82%", "motion": "stretches C–C antisymmetrically"}, {"frequency_cm-1": 1622, "symmetry": "B (⊥ b)", "relative_intensity": 0, "raman_active": true, "kinetic_energy": "C 82%", "motion": "stretches C–C antisymmetrically"}, {"frequency_cm-1": 2314, "symmetry": "A (∥ b)", "relative_intensity": 100, "raman_active": true, "kinetic_energy": "C 62%, N 38%", "motion": "stretches C–N"}, {"frequency_cm-1": 2317, "symmetry": "B (⊥ b)", "relative_intensity": 22, "raman_active": true, "kinetic_energy": "C 62%, N 38%", "motion": "stretches C–N"}, {"frequency_cm-1": 3169, "symmetry": "A (∥ b)", "relative_intensity": 4, "raman_active": true, "kinetic_energy": "H 92%", "motion": "stretches C–H"}, {"frequency_cm-1": 3169, "symmetry": "B (⊥ b)", "relative_intensity": 5, "raman_active": true, "kinetic_energy": "H 92%", "motion": "stretches C–H"}, {"frequency_cm-1": 3179, "symmetry": "A (∥ b)", "relative_intensity": 38, "raman_active": true, "kinetic_energy": "H 92%", "motion": "stretches C–H"}, {"frequency_cm-1": 3180, "symmetry": "B (⊥ b)", "relative_intensity": 23, "raman_active": true, "kinetic_energy": "H 92%", "motion": "stretches C–H"}, {"frequency_cm-1": 3191, "symmetry": "A (∥ b)", "relative_intensity": 8, "raman_active": true, "kinetic_energy": "H 92%", "motion": "stretches C–H"}, {"frequency_cm-1": 3191, "symmetry": "B (⊥ b)", "relative_intensity": 4, "raman_active": true, "kinetic_energy": "H 92%", "motion": "stretches C–H"}, {"frequency_cm-1": 3199, "symmetry": "A (∥ b)", "relative_intensity": 0, "raman_active": true, "kinetic_energy": "H 91%", "motion": "stretches C–H"}, {"frequency_cm-1": 3199, "symmetry": "B (⊥ b)", "relative_intensity": 3, "raman_active": true, "kinetic_energy": "H 91%", "motion": "stretches C–H"}]}, "structure": {"cell": {"a": 3.795, "b": 16.433, "c": 7.052, "beta": 96.02}, "sites": [["Mn", "2a", 0.0302, 0, 0.117], ["C", "2a", 0.012, 0.2368, 0.7314], ["C", "2a", 0.0002, 0.6656, 0.1563], ["C", "2a", 0.0488, 0.812, 0.1858], ["C", "2a", 0.0345, 0.3788, 0.5361], ["C", "2a", 0.0908, 0.2337, 0.5418], ["C", "2a", 0.0995, 0.3064, 0.4441], ["N", "2a", -0.035, 0.3817, 0.7187], ["N", "2a", 0.0077, 0.6091, 0.0598], ["H", "2a", 0.1096, 0.8164, 0.0393], ["H", "2a", 0.0422, 0.4366, 0.4628], ["H", "2a", 0.1435, 0.176, 0.4759], ["H", "2a", 0.1607, 0.3084, 0.2978], ["Br", "2a", 0.4326, 0.563, 0.6608], ["Br", "2a", 0.4851, 0.9389, 0.8885]], "relaxed_in": "r²SCAN+rVV10", "starting_structure": "a measured one from the Crystallography Open Database"}, "ground_state": {"method": "r²SCAN+rVV10", "program": "dft", "energy_above_hull_meV_per_atom": 248, "magnetic_order": "antiferromagnetic"}, "notes_on_the_results": {"notes": ["The second strongest line, at 1618 cm⁻¹, is 84% as strong as the strongest, so a small error could make them change places.", "The Born charges, as means over directions and each element's atoms, are 2.43 for Mn, 0.13 for C, −0.74 for N, 0.18 for H and −1.22 for Br. A line's dipole needn't follow from the mean Born charges, since their principal values run from −0.86 to 1.15 for C, from −1.22 to −0.36 for N and from −1.51 to −0.76 for Br.", "The lowest vibration at Γ, at 14 cm⁻¹, is too near zero to tell whether the crystal would distort."]}, "run_times": {"this_property": ["r²SCAN+rVV10 finite-difference Γ-point phonons with their ground state (60 atoms, 20 k-points, spin-polarised): 3.8 h on 16 vCPUs (Intel Xeon).", "r²SCAN+rVV10 single point with Berry-phase polarisation, 181 runs (60 atoms, 4×4×4 k-mesh, spin-polarised): 74 s to 5.5 min each on 16 vCPUs, summing to 7.4 h.", "HSE06 single point (60 atoms, 9 k-points, spin-polarised): 2.7 min on 16 vCPUs (Intel Xeon).", "HSE06 DFPT permittivity and Born charges with their ground state (60 atoms, 9 k-points, further k-points of its own for the field's response, spin-polarised): 48 min on 32 vCPUs (Intel Xeon).", "Together these used 205 vCPU-hours."]}}